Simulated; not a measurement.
{"formula": "C6H6BrCuNO4", "space_group": "P2_1/c", "property": "effective masses", "method": {"name": "r²SCAN+rVV10 without spin–orbit coupling or phonons, as the bare bands' conductivity masses, averaged over each edge's carriers at 300 K", "program": "The DFT code and BoltzTraP2 26.3.1"}, "notes": ["The layers lie in the bc plane.", "A carrier's mass is the harmonic mean over directions.", "The distance to the next band is the least at one k-point, among the states within 0.1 eV of the edge.", "A density-of-states mass is that of one band with both spins which would hold as many carriers.", "The moments are held in their order, which a real crystal may have lost at 300 K. Another order, even of nearly the same energy, can halve or double a heavy mass.", "Values are capped at 50 mₑ. A heavier mass is only rough, and the interpolation's noise can make it far too light.", "The remaining notes are on the crystal's structure and ground state.", "r²SCAN binds monovalent Cu in oxides too weakly against divalent Cu and the metal, by about 0.1 eV for each Cu atom in our test against measurement. So it makes Cu₂O unstable against CuO and Cu, though the real one is stable. r²SCAN binds monovalent Cu in halides too weakly against divalent Cu and the metal, by 0.3 to 0.5 eV for each Cu atom in our tests against measurement. So it makes the real CuCl, CuBr and CuI unstable, and halides with less Cu too stable.", "Without a U, the gap in r²SCAN+rVV10 of a compound with moments on an open d shell can be several times too narrow.", "r²SCAN+rVV10 can choose the wrong magnetic order, or give one to a crystal that really has none."], "caution": "Some of these results are doubtful; see the notes after them.", "structure": {"cell": {"a": 9.616, "b": 9.71, "c": 9.471, "beta": 111.03}, "sites": [["N", "4e", 0.2168, 0.0366, 0.3853], ["H", "4e", 0.013, 0.2463, 0.5115], ["H", "4e", 0.1247, 0.0641, 0.8344], ["H", "4e", 0.1503, 0.6129, 0.7233], ["H", "4e", 0.1924, 0.6233, 0.1903], ["H", "4e", 0.4705, 0.6282, 0.3208], ["H", "4e", 0.4844, -0.0169, 0.2163], ["Cu", "4e", 0.4918, 0.1561, 0.4132], ["C", "4e", 0.0393, 0.0055, 0.7495], ["C", "4e", 0.0364, 0.1675, 0.442], ["C", "4e", 0.0769, 0.5986, 0.1688], ["C", "4e", 0.1082, 0.5355, 0.7797], ["C", "4e", 0.1846, 0.1366, 0.4691], ["C", "4e", 0.3068, 0.2138, 0.5878], ["O", "4e", 0.2807, 0.2453, 0.1993], ["O", "4e", 0.3557, 0.0027, 0.4057], ["O", "4e", 0.428, 0.2383, 0.5649], ["O", "4e", 0.4467, 0.5594, 0.2386], ["Br", "4e", 0.3206, 0.6695, 0.5483]], "relaxed_in": "r²SCAN+rVV10", "starting_structure": "a measured one from the Crystallography Open Database"}, "values": {"electron_mass_mₑ": 35, "electron_masses_by_direction_mₑ": {"along b": 24, "at 19° from a": 31, "at 19° from the normal to the ab plane": "over 50"}, "electron_mass_within_layers_mₑ": 32, "electron_density_of_states_mass_mₑ": 9.2, "effective_density_of_conduction_states_at_300_K_per_cm3": 7e+20, "conduction_bottom_at": "Γ", "distance_to_the_next_conduction_band_of_its_spin_eV": 0.0, "distance_to_the_conduction_bottom_of_the_other_spin_eV": 1.02, "hole_mass_mₑ": 13, "hole_masses_by_direction_mₑ": {"at 13° from a": 9.3, "along b": 15, "at 13° from the normal to the ab plane": 22}, "hole_mass_within_layers_mₑ": 15, "hole_density_of_states_mass_mₑ": 5.4, "effective_density_of_valence_states_at_300_K_per_cm3": 3.2e+20, "valence_top_at": "Γ", "distance_to_the_next_valence_band_of_its_spin_eV": 0.0, "distance_to_the_valence_top_of_the_other_spin_eV": 0.2}, "ground_state": {"method": "r²SCAN+rVV10", "program": "dft", "energy_above_hull_meV_per_atom": 271, "magnetic_order": "ferromagnetic", "kind_of_order_is_decided_in_this_method": false}, "notes_on_the_results": {"notes": ["Electrons, whose edge lies at Γ: 23.5 mₑ along b, 31.3 at 19° from a and 96 at 19° from the normal to the ab plane, with a harmonic mean of 35.3. Within the layers the mass runs from 23.5 mₑ along b to 52 along c, with a harmonic mean of 32.3, or 32.0 with the heavier counted as 50. Their density-of-states mass, that of one band with both spins which would hold as many carriers as all their valleys do, is 9.16 mₑ. At the edge's own wavevector, the next band of its spin lies 0.08 eV higher. Among the states within 0.1 eV of the edge, that vertical distance falls to zero. The other spin's edge lies about 1.02 eV higher.", "HSE06 puts a band edge in another valley, so the masses may differ from these.", "HSE06 puts the valence top in the other spin, so the holes' masses may differ from these.", "The gap of these bands, 1.32 eV, is well under HSE06's, 3.39, but HSE06 can overstate the gaps of such compounds, so either may be the nearer.", "The remaining notes are on the crystal's structure and ground state.", "The magnetic order is undecided, since the lowest states are too close to rank with confidence.", "The gap depends on the order: in r²SCAN+rVV10 and on the same k-points, another state, with opposed spins and no net moment, has a gap that is 0.08 eV wider."], "on_the_method": {"known_error": "We have no test on magnets or on bands as narrow as its electrons' and holes', whose masses depend strongly on the functional, and whose real carriers often hop as small polarons."}}, "run_times": {"this_property": ["r²SCAN+rVV10 single point with band energies, 6 runs (76 atoms, 48 k-points, spin-polarised): from 64 s (bands at 26 k-points) to 3.9 min (bands at 160 k-points) on 16 vCPUs, summing to 17 min.", "BoltzTraP2, band interpolation and Boltzmann transport (76 atoms, 12 bands, 119 irreducible k-points): 4 s on 4 vCPUs (AMD EPYC).", "Together these used 4.5 vCPU-hours."]}}